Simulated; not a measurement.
{"molecule": "GeMe2(OH)2", "what": "The cross section and rate for the ionisation of dihydroxydimethylgermane by electrons, with its polarisability, in the gas", "formula": "C2H8GeO2", "ligands": {"Me": "methyl", "OH": "hydroxo"}, "about": "Each species is calculated as one molecule in vacuum, in its lowest form found. Molecules are chosen to fill series, and some have never been made.", "series": ["The ions of MMe2(OH)2, in the gas", "The ions of Ge(OH)2X2, in the gas", "The ions of GeMe2X2, in the gas", "The ions of GeMeₙ(OH)2, in the gas", "The ions of GeMe₄₋ₙ(OH)ₙ, in the gas", "The ions of GeMe2(OH)ₙ, in the gas"], "method": {"structure": "The lowest form found of the neutral, a singlet, from starts that the learned potential OrbMol-v2 proposed. It was relaxed in ωB97X-D3(BJ), in PySCF.", "cross_section": "The binary-encounter-Bethe (BEB) model of Kim and Rudd (Phys. Rev. A 50, 3954), a formula with no fitted constant, on the binding and kinetic energies of Hartree–Fock orbitals from PySCF 2.15.1. Those are in def2-TZVP. The level with the largest share (85%) of the orbital that ωB97X-D3(BJ)'s ion lacks is moved to ωB97M-V's vertical ionisation energy, as is any that lies above that, and the others keep Hartree–Fock's energies, which are often too deep. The rates depend strongly on those levels, so they're rougher than the peak. It's the total over all the ions that a collision gives, but leaves out excitation followed by autoionisation. Orbitals of like energies are listed together. Atoms beyond Ne have that basis uncontracted, and SBKJC core potentials, after Huo and Kim (Chem. Phys. Lett. 319, 576). Ionisation from those cores is left out.", "on_G₀W₀'s_levels": "The same sum, on ωB97X-D3(BJ)'s orbitals in that basis, with their binding energies from PySCF's G₀W₀ (density-fitted, by analytic continuation), and with no level moved. Each estimates a band of the photoelectron spectrum, without spin–orbit coupling, though beyond about 20 eV a real band often breaks up into satellites. Levels that DFT puts deeper than 40 eV only keep DFT's energies, and are marked so. A level's make-up is Löwdin's, in the free atoms' orbitals.", "dipole_and_polarisability": "ωB97M-V without its VV10 term, in PySCF, with all electrons in x2c-TZVPPall and diffuse functions. The polarisability is the electronic part alone, from the dipole in small static fields."}, "checks_against_measurements": ["On 13 measured peak cross sections of main-group molecules (etchants, CO2 and halides of Si, Ga, Ge and Sn), BEB on Hartree–Fock's levels is off by a mean of 1.54 Å² (20.6%), and it misses the limits that were set beforehand (20% in values, 50% in their differences, and 85% of those with the right sign). Its mean signed error is -9.8%, and its largest is 3.71 Å². Its differences between related molecules are 38% off, and 10 of the 11 that are clearly not zero have the right sign. On those 13, BEB on G₀W₀'s levels is off by 22.7%, and misses the limits too. On 7 more (alcohols, oxides of nitrogen and C2H2), which are too few to judge, the two are off by 12.5% and 20.6%, or 16.1% and 19.5% with a rough value for SiMe4.", "The rates, and the cross sections away from the peak, aren't checked.", "On 240 measured photoelectron bands up to 20 eV, of 50 small closed-shell molecules with no metal (matched in order), G₀W₀ is off by a mean of 0.24 eV (1.6%) and at most 1.0 eV, which passes the limit of 3% that was set beforehand. On 58 measured first bands of closed shells, many with heavy atoms, G₀W₀ is off by a mean of 0.15 eV (1.3%) and at most 0.5 eV, which passes the limit of 3% that was set beforehand. Radicals' aren't checked.", "On 16 measured polarisabilities (of hydrides, halides, three metallocenes and OsO4), ωB97M-V is off by a mean of 0.31 Å³ (3.6%), which passes the limit of 6% that was set beforehand, as do its trends. It had no case like this one, so this counts as unchecked."], "vertical_ionisation_energy_eV": {"ωB97M-V": 10.47, "PBE0-D3(BJ)": 10.13, "r²SCAN-D4": 9.82, "B2GP-PLYP-D3(BJ)": 10.52, "CCSD(T)": 10.64}, "Hartree–Fock_orbitals_[binding_eV,kinetic_eV,electrons]": [[11.5, 33.7, 2, "moved to the ionisation energy"], [12.7, 48.4, 2], [12.9, 61.0, 2], [14.1, 47.4, 4], [15.1, 28.1, 4], [15.6, 28.5, 4], [15.9, 46.3, 2], [18.1, 47.1, 2], [19.6, 36.8, 2], [25.4, 32.9, 2], [26.1, 30.8, 2], [35.5, 70.8, 4], [305.4, 435.9, 4], [558.9, 794.5, 4]], "BEB_cross_section_Å²": {"12 eV": 0.178, "15 eV": 0.835, "20 eV": 3.36, "30 eV": 7.38, "50 eV": 11.0, "70 eV": 11.9, "100 eV": 11.9, "200 eV": 9.66, "500 eV": 5.78, "1000 eV": 3.53}, "its_peak": {"eV": 81, "Å²": 12.0}, "BEB_rate_coefficient_for_Maxwellian_electrons_m³_per_s": {"kT = 2 eV": {"value": 1.4e-16, "with_the_methods'_highest_and_lowest_ionisation_energies": [1.3e-16, 1.9e-16]}, "kT = 3 eV": {"value": 1.5e-15, "with_the_methods'_highest_and_lowest_ionisation_energies": [1.4e-15, 1.7e-15]}, "kT = 5 eV": {"value": 1.2e-14, "with_the_methods'_highest_and_lowest_ionisation_energies": [1.1e-14, 1.3e-14]}, "kT = 10 eV": {"value": 7.1e-14, "with_the_methods'_highest_and_lowest_ionisation_energies": [7.1e-14, 7.4e-14]}}, "on_G₀W₀'s_levels": {"G₀W₀_levels_[binding_eV,kinetic_eV,electrons,make-up]": [[10.8, 46.1, 2, "46% O 2p, 40% C 2p"], [11.4, 55.9, 4, "79% O 2p"], [12.8, 45.8, 4, "61% O 2p"], [14.2, 38.7, 2, "37% C 2p, 27% O 2p"], [14.3, 28.5, 2, "56% C 2p, 37% H 1s"], [14.6, 36.0, 2, "41% C 2p, 25% H 1s"], [14.7, 27.8, 4, "52% C 2p, 30% H 1s"], [16.8, 47.1, 2, "64% O 2p"], [18.2, 35.9, 2, "46% O 2p, 20% Ge 4s"], [22.6, 33.8, 2, "51% C 2s, 37% H 1s"], [23.1, 31.4, 2, "49% C 2s, 33% H 1s"], [30.5, 70.8, 4, "72% O 2s"], [279.4, 435.5, 4, "99% C 1s", "DFT's"], [522.4, 793.9, 4, "100% O 1s", "DFT's"]], "BEB_cross_section_Å²": {"12 eV": 0.181, "15 eV": 1.26, "20 eV": 4.25, "30 eV": 8.66, "50 eV": 12.5, "70 eV": 13.4, "100 eV": 13.2, "200 eV": 10.7, "500 eV": 6.36, "1000 eV": 3.87}, "its_peak": {"eV": 78, "Å²": 13.5}, "BEB_rate_coefficient_for_Maxwellian_electrons_m³_per_s": {"kT = 2 eV": 1.8e-16, "kT = 3 eV": 1.9e-15, "kT = 5 eV": 1.5e-14, "kT = 10 eV": 8.5e-14}, "agreement": "Its first level, at 10.80 eV, is 3% above ωB97M-V's vertical ionisation energy. Its peak is 12% above that on Hartree–Fock's levels, and its rate at kT = 3 eV is 29% above theirs."}, "in_ωB97M-V": {"dipole_moment_D": 0.81, "mean_polarisability_Å³": 9.51}, "atoms_in_ωB97X-D3(BJ)_Å": "Ge 0.000 0.000 0.000; C 1.471 -0.069 -1.251; H 2.110 -0.937 -1.034; H 2.078 0.846 -1.183; H 1.090 -0.168 -2.278; C -1.246 1.464 -0.197; H -0.725 2.423 -0.062; H -2.037 1.390 0.563; H -1.707 1.447 -1.196; O 0.573 0.139 1.687; H 1.185 -0.564 1.930; O -0.806 -1.584 -0.184; H -1.549 -1.695 0.419", "run_times": ["ωB97X-D3(BJ) relaxations of a neutral species, with its vibrations, and its single points in four functionals and with spin–orbit coupling, and its ions at that structure, its Hartree–Fock orbitals and its dipole in small fields, in PySCF (13 atoms): 483 s on 4 vCPUs (Intel Xeon).", "ωB97X-D3(BJ) single points of a neutral and its cation, with the neutral's Hartree–Fock orbitals and G0W0 levels, in PySCF (13 atoms): 77 s on 4 vCPUs (Intel Xeon)."]}